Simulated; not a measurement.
{"formula": "Ca2SnTe3", "space_group": "Immm", "property": "phonon spectrum", "method": {"name": "harmonic phonons by finite displacements in r²SCAN+rVV10", "program": "The DFT code for the forces and phonopy 4.13 for the interpolation, with our own scripts for the force constants and sums", "known_error": "In our tests of r²SCAN on insulators without moments, the highest optical frequency at Γ, without any longitudinal shift, was typically 1.3% from the measured one (91 crystals) and the entropy at 298 K 1.2% (62), with nine in ten within about 6 and 4%, but one soft polar mode was 30% too low."}, "notes": ["The force constants are from frozen waves at 5 distinct wavevectors, on a superlattice that is at least 8 Å across.", "The LO–TO splitting is from Born charges and ε∞ found by perturbation theory with r²SCAN.", "The optical frequencies at Γ are without the shift of the longitudinal modes.", "On a superlattice under 10 Å across the displacements may be off by 5% or more, since it has few of the long waves on which they rest.", "The sums over the modes are given whether or not the crystal survives to each temperature, and leave out anharmonicity and thermal expansion.", "An instability between the calculated wavevectors could be missed, as could a weak one to a uniform strain.", "The Debye temperature is that of a Debye spectrum with the same mean frequency, and can lie far from the usual one, which rests on the sound waves.", "The dispersion's lines are in the reciprocal axes of the conventional cell, and run from Γ up to the wave that doubles the primitive cell. A point with * is interpolated, which is least sure for the lowest branches, and can make a real mode imaginary. At ζ = 0 the longitudinal modes have their shift for that direction. On a superlattice under 10 Å across, a low mode with * can be off by half or more, as one was in our test of HfVGe.", "Wavevectors q are in the reciprocal axes of the conventional cell.", "The values leave out spin–orbit coupling.", "The remaining notes are on the crystal's structure and ground state.", "The gap in r²SCAN+rVV10 is typically 20 to 30% too narrow, by our tests."], "values": {"has_imaginary_modes": false, "highest_frequency_cm-1": 208, "optical_frequencies_at_gamma_cm-1": [32, 52, 60, 70, 82, 89, 96, 99, 102, 150, 159, 168, 168, 173, 182], "highest_longitudinal_frequency_at_gamma_cm-1": 208, "frequencies_at_zone_boundary_cm-1": {"q = (0, 0, 1)": [31, 39, 42, 43, 50, 56, 72, 79, 80, 81, 91, 122, 149, 161, 168, 173, 179, 205], "q = (1/2, 0, 1/2)": [34, 45, 45, 55, 56, 58, 74, 84, 86, 91, 99, 109, 152, 164, 170, 170, 173, 184], "q = (0, 1/2, 1/2)": [45, 54, 58, 65, 67, 87, 93, 94, 96, 101, 112, 113, 149, 156, 161, 170, 196, 199], "q = (1/2, 1/2, 0)": [54, 67, 76, 78, 81, 90, 91, 93, 95, 99, 102, 112, 151, 157, 161, 166, 183, 198]}, "dispersion_cm-1": {"(ζ, 0, 0)": {"ζ = 0": [0, 0, 0, 32, 60, 70, 74, 89, 94, 96, 99, 102, 150, 168, 168, 173, 182, 200], "ζ = 1/4*": [31, 34, 47, 56, 64, 65, 75, 76, 88, 89, 93, 103, 155, 166, 168, 172, 173, 196], "ζ = 1/2*": [34, 45, 48, 54, 59, 61, 71, 82, 86, 93, 94, 112, 149, 166, 170, 170, 172, 185], "ζ = 3/4*": [35, 40, 46, 54, 56, 65, 69, 82, 86, 89, 104, 115, 160, 164, 168, 171, 172, 180], "ζ = 1": [31, 39, 42, 43, 50, 56, 72, 79, 80, 81, 91, 122, 149, 161, 168, 173, 179, 205]}, "(0, ζ, 0)": {"ζ = 0": [0, 0, 0, 52, 59, 70, 82, 89, 96, 98, 99, 102, 150, 159, 168, 173, 182, 189], "ζ = 1/4*": [23, 23, 55, 57, 79, 80, 82, 88, 94, 96, 109, 109, 151, 160, 162, 179, 184, 192], "ζ = 1/2*": [39, 39, 58, 81, 82, 84, 85, 94, 97, 103, 108, 110, 151, 158, 160, 167, 196, 200], "ζ = 3/4*": [43, 48, 57, 66, 67, 75, 80, 81, 87, 89, 98, 111, 150, 158, 161, 165, 194, 205], "ζ = 1": [31, 39, 42, 43, 50, 56, 72, 79, 80, 81, 91, 122, 149, 161, 168, 173, 179, 205]}, "(0, 0, ζ)": {"ζ = 0": [0, 0, 0, 32, 52, 60, 70, 82, 89, 98, 102, 120, 150, 159, 168, 173, 182, 208], "ζ = 1/4*": [11, 18, 23, 32, 52, 58, 71, 76, 86, 94, 108, 120, 149, 160, 168, 173, 181, 207], "ζ = 1/2*": [22, 32, 34, 45, 54, 55, 68, 70, 71, 95, 107, 123, 148, 161, 168, 173, 180, 207], "ζ = 3/4*": [30, 33, 41, 49, 55, 57, 67, 69, 72, 90, 99, 123, 148, 161, 168, 173, 179, 206], "ζ = 1": [31, 39, 42, 43, 50, 56, 72, 79, 80, 81, 91, 122, 149, 161, 168, 173, 179, 205]}}, "density_of_states": {"bin_width_cm-1": 20, "percent_of_modes": [0, 2, 13, 19, 22, 10, 0, 7, 17, 9, 0]}, "mean_frequency_cm-1": 108, "mean_frequency_by_element_cm-1": {"Ca": 157, "Sn": 73, "Te": 88}, "debye_temperature_of_the_mean_frequency_K": 208, "widest_gap_cm-1": 24, "branch_groups": [{"branches": 12, "range_cm-1": [0, 123], "kinetic_energy_percent": {"Te": 69, "Sn": 24}}, {"branches": 6, "range_cm-1": [147, 208], "kinetic_energy_percent": {"Ca": 86, "Te": 12}}], "zero_point_energy_meV_per_atom": 20.1, "vibrational_free_energy_meV_per_atom": {"50 K": 19, "100 K": 12, "200 K": -17, "298 K": -57, "600 K": -225, "1000 K": -507}, "vibrational_entropy_J_per_K_mol_atoms": {"50 K": 7.6, "100 K": 19.2, "200 K": 34.5, "298 K": 44.1, "600 K": 61.3, "1000 K": 74.0}, "isochoric_heat_capacity_J_per_K_mol_atoms": {"50 K": 12.7, "100 K": 20.1, "200 K": 23.5, "298 K": 24.3, "600 K": 24.8, "1000 K": 24.9}, "isochoric_specific_heat_at_298_K_J_per_g_K": 0.25, "mean_on_site_force_constant_N_per_m": {"Ca": 61, "Sn": 43, "Te": 65}, "rms_displacement_along_one_axis_at_298_K_Å": {"Ca": 0.111, "Sn": 0.132, "Te": 0.105}, "rms_displacement_along_one_axis_at_0_K_Å": {"Ca": 0.055, "Sn": 0.048, "Te": 0.041}, "rms_displacement_by_axis_at_298_K_Å": {"Ca": {"a": 0.109, "b": 0.113, "c": 0.111}, "Sn": {"a": 0.128, "b": 0.138, "c": 0.129}, "Te": {"a": 0.101, "b": 0.11, "c": 0.102}}}, "structure": {"cell": {"a": 4.493, "b": 6.347, "c": 13.545}, "sites": [["Ca", "4i", 0, 0, 0.3342], ["Sn", "2a", 0, 0, 0], ["Te", "2d", 0.5, 0, 0.5], ["Te", "4j", 0.5, 0, 0.1673]], "relaxed_in": "r²SCAN+rVV10", "starting_structure": "a calculated one from the Alexandria database"}, "ground_state": {"method": "r²SCAN+rVV10", "program": "dft", "energy_above_hull_meV_per_atom": 27, "magnetic_order": "none"}, "notes_on_the_results": {"notes": ["The zone's boundary is listed only where a wave doubles the cell. The softest mode there has 60% of its kinetic energy on Te and 37% on Sn, and moves the atoms mostly along b. Te moves furthest."]}, "run_times": {"this_property": ["r²SCAN+rVV10 single point, 9 runs (6 atoms, 128 k-points): 9 to 23 s each on 4 vCPUs (AMD EPYC), summing to 3.0 min.", "r²SCAN+rVV10 single point, 23 runs (12 atoms, 64 k-points): 8 to 15 s each on 16 vCPUs, summing to 4.8 min.", "r²SCAN DFPT permittivity and Born charges with their ground state (6 atoms, 135 k-points, 540-point k-mesh for the density and further k-points of its own for the field's response): 52 s on 16 vCPUs (AMD EPYC).", "phonopy, phonon spectrum and thermal properties from given force constants (6 atoms): 2 s on 4 vCPUs (Intel Xeon).", "phonopy, phonon density of states from given force constants (6 atoms): 2 s on 4 vCPUs (Intel Xeon).", "phonopy, phonon dispersion from given force constants (6 atoms): 1 s on 4 vCPUs (Intel Xeon).", "Together these used 1.7 vCPU-hours."]}}